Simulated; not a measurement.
{"formula": "Pd2MnSn", "space_group": "Fm-3m", "property": "magnetic moments under pressure", "method": {"name": "r²SCAN, from cells of slightly less and more volume with the shape and atoms relaxed, at 0 K", "program": "dft", "known_error": "In our tests of r²SCAN on three strongly magnetic metals, the net moment's fall with pressure was within 12% of the measured one in two of them, but three times too small in YFe₂, and in 29 crystals whose d ln m/d ln V was 1 or more, another meta-GGA found no magnetic order in half, and typically differed by a factor of two in the rest."}, "notes": ["The values leave out spin–orbit coupling.", "The remaining notes are on the crystal's structure and ground state.", "r²SCAN can give a metal moments that are too large, or that the real one lacks, and can choose the wrong order."], "values": {"log_moment_slope_with_log_volume": 0.28, "hydrostatic_bulk_modulus_GPa": 141}, "structure": {"cell": {"a": 6.39}, "sites": [["Pd", "8c", 0.25, 0.25, 0.25], ["Mn", "4a", 0, 0, 0], ["Sn", "4b", 0.5, 0.5, 0.5]], "relaxed_in": "r²SCAN", "starting_structure": "a measured one from the Crystallography Open Database"}, "ground_state": {"method": "r²SCAN", "program": "dft", "energy_above_hull_meV_per_atom": 0, "magnetic_order": "ferromagnetic"}, "notes_on_the_results": {"notes": ["With 2% less and more volume (steps of 0.02 in ln V), and the shape and atoms relaxed, in the same magnetic order, the pressure changes by +2.96 and −2.68 GPa, which is a bulk modulus of 141 GPa.", "The integral of the spin density's size, which is 1.18 μB per atom, changes by −0.59% when squeezed and by +0.55% when stretched, so d ln m/d ln V is 0.28. The net moment changes by −0.025 and +0.022 μB per formula unit."]}, "run_times": {"this_property": ["r²SCAN relaxation in a fixed cell, 3 runs (4 atoms, 15×15×15 k-mesh, spin-polarised, 1 step): 13 to 22 s each on 16 vCPUs (AMD EPYC), summing to 53 s."]}}